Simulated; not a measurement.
{"formula": "Y5Ir4Zn", "space_group": "P4/mmm", "property": "magnetic moments under pressure", "method": {"name": "r²SCAN, from cells of slightly less and more volume with the shape and atoms relaxed, at 0 K", "program": "dft", "known_error": "In our tests of r²SCAN on three strongly magnetic metals, the net moment's fall with pressure was within 12% of the measured one in two of them, but three times too small in YFe₂, and in 29 crystals whose d ln m/d ln V was 1 or more, another meta-GGA found no magnetic order in half, and typically differed by a factor of two in the rest."}, "notes": ["The values leave out spin–orbit coupling."], "caution": "Some of these results are doubtful; see the notes after them.", "structure": {"cell": {"a": 3.437, "c": 17.317}, "sites": [["Y", "1a", 0, 0, 0], ["Y", "2g", 0, 0, 0.1959], ["Y", "2g", 0, 0, 0.3913], ["Ir", "2h", 0.5, 0.5, 0.0987], ["Ir", "2h", 0.5, 0.5, 0.2968], ["Zn", "1d", 0.5, 0.5, 0.5]], "relaxed_in": "r²SCAN", "starting_structure": "a calculated one from the Alexandria database"}, "values": {"log_moment_slope_with_log_volume": 1.73, "hydrostatic_bulk_modulus_GPa": 115}, "ground_state": {"method": "r²SCAN", "program": "dft", "energy_above_hull_meV_per_atom": 54, "magnetic_order": "antiferromagnetic", "kind_of_order_is_decided_in_this_method": false}, "notes_on_the_results": {"notes": ["With 2% less and more volume (steps of 0.02 in ln V), and the shape and atoms relaxed, in the same magnetic order, the pressure changes by +2.41 and −2.18 GPa, which is a bulk modulus of 115 GPa. Each 1% of volume changes a by 0.30% and c by 0.40%.", "The integral of the spin density's size, which is 0.14 μB per atom, changes by −3.69% when squeezed and by +3.23% when stretched, so d ln m/d ln V is 1.73.", "Its elastic constants didn't settle whether the structure is mechanically stable, and these results are for it with its symmetry kept.", "The remaining notes are on the crystal's structure and ground state.", "The magnetic order is undecided, since the lowest states are too close to rank with confidence. DFT often gives a metal weak moments that the real one lacks, so this one's may not be real."]}, "run_times": {"this_property": ["r²SCAN relaxation in a fixed cell, 5 runs (10 atoms, 392 k-points, spin-polarised): from 36 s (3 steps) to 76 s (4 steps) on 16 vCPUs (Intel Xeon), summing to 4.6 min."]}}